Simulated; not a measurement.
{"formula": "Sr2NiRh4Sn3", "space_group": "P-4m2", "property": "relaxed structure and formation energy", "method": {"name": "r²SCAN", "program": "dft", "known_error": "On magnetic metals in our tests, it missed measured formation enthalpies by 0.08 eV per atom and volumes by 2% on average. Its competing phases and elements may have used any of our builds. Put on one zero, their energies agreed within 0.13 meV per atom in nine of ten, but about one magnetic run in fifty ended in another state."}, "notes": ["A learned potential took the relaxation's first steps, and DFT finished it. No distortion of lower symmetry was looked for, except any that an order of spins or orbitals brings, so the crystal may be unstable against one.", "The values with spin–orbit coupling rest on a further run, with no atom moved and the spins started along c. All the others leave it out.", "The hull is built from a list of measured and predicted phases of these elements, in the same method. Most of those were relaxed by a learned potential and then loosely by DFT, which in a few left the potential's cell as it was.", "In our tests the cohesive energies of 22 transition metals missed by 0.4 eV per atom on average, and a compound carries its elements' errors in proportion.", "The states at the Fermi level are averaged over about 0.1 eV.", "A label such as Rh1 counts that element's sites, in the structure's order.", "Our list of phases has no other structure of this formula, so none was compared.", "r²SCAN puts grey tin, the reference for Sn, about 0.1 eV per atom too far below white tin, the metal (against the real difference in Mehl et al., arXiv:2010.07168). So a metal's formation energy can be about 0.1 eV too high for each Sn atom, as our fit to measured intermetallics also finds, with a wide scatter. That changes its energy above the hull only where elemental Sn is a competing phase.", "A non-collinear magnetic order, of which none was calculated, may be lower.", "r²SCAN can give a metal moments that are too large, or that the real one lacks, and can choose the wrong order."], "values": {"formation_energy_eV_per_atom": -0.517, "energy_above_hull_meV_per_atom": 58, "cohesive_energy_eV_per_atom": 4.5, "band_gap_eV": 0.0, "states_at_fermi_level_per_eV_per_atom": 0.54, "unenhanced_sommerfeld_coefficient_mJ_per_K2_per_mol_of_atoms": 1.28, "density_g_per_cm3": 7.92, "volume_Å3_per_atom": 21.0, "magnetic_order": "antiferromagnetic", "kind_of_order_is_decided_in_this_method": true, "net_moment_μB_per_formula_unit": 0.0, "formation_energy_with_spin_orbit_eV_per_atom": -0.515, "band_gap_with_spin_orbit_eV": 0.0, "states_at_fermi_level_with_spin_orbit_per_eV_per_atom": 0.54, "dimensions_of_bonding": 3, "is_polar": false, "nearest_neighbours_Å": {"Ni–Rh": 2.58, "Rh–Sn": 2.58, "Sr–Rh": 3.38}, "neighbours": {"Sr": "8 Rh (4 at 3.38 and 4 at 3.53 Å), 6 Sn (4 at 3.40 and 2 at 3.43 Å) and 2 Ni at 3.43 Å", "Ni": "4 Rh at 2.58 Å, 4 Sn at 3.12 Å and 4 Sr at 3.43 Å [distorted cuboctahedron]", "Rh1 and Rh2": "4 Sn at 2.62 Å, 4 Rh at 3.12 Å and 4 Sr at 3.53 Å", "Rh3": "2 Ni at 2.58 Å, 3 Sn (2 at 2.58 and 1 at 2.65 Å) and 4 Sr at 3.38 Å", "Sn1": "4 Rh at 2.58 Å, 4 Ni at 3.12 Å and 4 Sr at 3.43 Å", "Sn2": "5 Rh (4 at 2.62 and 1 at 2.65 Å) and 4 Sr at 3.40 Å"}, "lowest_mixture_of_other_formulas": [{"formula": "Sr3Rh4Sn4", "space_group": "I-43m", "share_of_atoms": 0.367, "formation_energy_eV_per_atom": -0.705, "structure_is_by_analogy": true}, {"formula": "SrRh3Sn2", "space_group": "P6/mmm", "share_of_atoms": 0.333, "formation_energy_eV_per_atom": -0.601, "structure_is_from": "Alexandria"}, {"formula": "Sr4Rh9Sn5", "space_group": "R-3m", "share_of_atoms": 0.2, "formation_energy_eV_per_atom": -0.581, "structure_is_from": "our own calculations"}, {"formula": "Ni", "share_of_atoms": 0.1}], "energy_above_that_mixture_meV_per_atom": 58}, "structure": {"cell": {"a": 4.416, "c": 10.767}, "sites": [["Sr", "2g", 0, 0.5, 0.2441], ["Ni", "1a", 0, 0, 0], ["Rh", "1c", 0.5, 0.5, 0.5], ["Rh", "1d", 0, 0, 0.5], ["Rh", "2g", 0, 0.5, 0.876], ["Sn", "1b", 0.5, 0.5, 0], ["Sn", "2g", 0, 0.5, 0.6301]], "relaxed_in": "r²SCAN", "before_relaxation": {"source": "a calculated one from the Alexandria database", "space_group": "P-4m2", "cell": {"a": 4.425, "c": 10.996}, "sites": [["Sr", "2g", 0, 0.5, 0.2422], ["Ni", "1a", 0, 0, 0], ["Rh", "1c", 0.5, 0.5, 0.5], ["Rh", "1d", 0, 0, 0.5], ["Rh", "2g", 0, 0.5, 0.8731], ["Sn", "1b", 0.5, 0.5, 0], ["Sn", "2g", 0, 0.5, 0.6309]]}}, "notes_on_the_results": {"notes": ["The formation energy is relative to fcc Sr (ferromagnetic in r²SCAN, unlike the real metal; the moments lower that metal by about 8 meV per Sr atom), ferromagnetic fcc Ni, fcc Rh and grey Sn."]}, "run_times": {"relaxation_and_ground_state": ["The learned potential PET-OMat, first guess at the structure, which DFT may not use (10 atoms): 8 s on 4 vCPUs (Intel Xeon).", "r²SCAN single point, 4 runs (10 atoms): from 18 s (256 k-points, light settings) to 39 s (324 k-points, spin-polarised, light settings) on 4 vCPUs (AMD EPYC), summing to 1.9 min.", "r²SCAN single point, 11 runs (spin-polarised): from 22 s (10 atoms, 432 k-points) to 3.5 min (40 atoms, 128 k-points) on 16 vCPUs (AMD EPYC), summing to 11 min.", "r²SCAN relaxation (10 atoms, 196 k-points, spin-polarised, 5 steps): 22 s on 16 vCPUs (AMD EPYC).", "r²SCAN single point with band energies (20 atoms, 256 k-points, bands at 75 k-points, spin-polarised): 2.0 min on 16 vCPUs (AMD EPYC).", "r²SCAN single point with density of states (20 atoms, 50 k-points, 400-point k-mesh for the density of states, spin-polarised): 45 s on 16 vCPUs (AMD EPYC).", "r²SCAN+SOC single point with density of states (20 atoms, 50 k-points, 400-point k-mesh for the density of states): 79 s on 16 vCPUs (AMD EPYC).", "Together these used 4.2 vCPU-hours."]}}